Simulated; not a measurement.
{"series": "Loss of Et from MMeEt as a radical, in the gas", "what_changes": "the central atom, M", "about": "These values are gathered from the members' own records, and the series may have further members that aren't given here. A pair of members is compared in the methods that have both. The methods disagree on it if two put it in opposite orders, each by more than any stated margin, and it's otherwise too close to tell if one is within that margin. Signs are counted likewise. A percentage is null where the mean size is within the margin. Agreement between methods doesn't show that they're right.", "quantities": [{"quantity": "the reaction's enthalpy at 298 K, in kJ/mol", "methods_and_checks": ["Single points, in Gaussian bases, on PBE0-D3(BJ) structures, with shared vibrational and spin–orbit terms. CCSD(T) is in a triple-zeta basis, with MP2's correction to quadruple zeta. A member may never have been made. The check that follows covers only the members that are marked as within it. On 36 measured main-group bond enthalpies (nearly all to H, halogens or alkyls, and none of them to Ga or In), ωB97M-V is off by a mean of 10 kJ/mol (3.1%), and passes the marks that were set beforehand."], "members": [{"member": "ZnMeEt", "note": "Bonds like this one missed the check: ωB97M-V puts the first bonds of ZnEt2, CdMe2 and HgMe2 15 to 26% over their measured values, and CCSD(T) is high too.", "ωB97M-V": 281.5, "PBE0-D3(BJ)": 267.2, "r²SCAN-D4": 257.9, "ωB97M(2)": 288.8, "CCSD(T)": 296.3}, {"member": "SeMeEt", "note": "It's within the check.", "ωB97M-V": 250.8, "PBE0-D3(BJ)": 249.5, "r²SCAN-D4": 234.3, "ωB97M(2)": 262.3, "CCSD(T)": 257.8}, {"member": "TeMeEt", "note": "It's within the check. TeMe has a degenerate ground state, whose spin–orbit lowering (about 22 kJ/mol to first order) is treated only roughly, and may be missed in part or wholly. Every method shares that error.", "ωB97M-V": 206.8, "PBE0-D3(BJ)": 206.4, "r²SCAN-D4": 189.8, "ωB97M(2)": 218.1, "CCSD(T)": 215.0}], "agreement": {"margin": 4.0, "all methods": {"on_each_member's_sign": {"agree": 3, "disagree": 0}, "on_each_pair's_order": {"agree": 3, "disagree": 0}}, "PBE0-D3(BJ) against ωB97M-V": {"on_each_member's_sign": {"agree": 3, "disagree": 0}, "on_each_pair's_order": {"agree": 3, "disagree": 0}, "mean_difference": -5.33, "mean_absolute_difference_as_percent_of_the_mean_size": 2.2, "mean_absolute_difference_in_changes_between_members_as_percent_of_their_mean_size": 18.6}, "r²SCAN-D4 against ωB97M-V": {"on_each_member's_sign": {"agree": 3, "disagree": 0}, "on_each_pair's_order": {"agree": 3, "disagree": 0}, "mean_difference": -19.0, "mean_absolute_difference_as_percent_of_the_mean_size": 7.7, "mean_absolute_difference_in_changes_between_members_as_percent_of_their_mean_size": 9.5}, "ωB97M(2) against ωB97M-V": {"on_each_member's_sign": {"agree": 3, "disagree": 0}, "on_each_pair's_order": {"agree": 3, "disagree": 0}, "mean_difference": 10.0, "mean_absolute_difference_as_percent_of_the_mean_size": 4.1, "mean_absolute_difference_in_changes_between_members_as_percent_of_their_mean_size": 5.6}, "CCSD(T) against ωB97M-V": {"on_each_member's_sign": {"agree": 3, "disagree": 0}, "on_each_pair's_order": {"agree": 3, "disagree": 0}, "mean_difference": 10.0, "mean_absolute_difference_as_percent_of_the_mean_size": 4.1, "mean_absolute_difference_in_changes_between_members_as_percent_of_their_mean_size": 10.4}}}, {"quantity": "the length of the bond that breaks, in Å", "methods_and_checks": ["Relaxed in PBE0-D3(BJ), in the DFT code. On 33 measured gas-phase bond lengths, PBE0-D3(BJ) is off by a mean of 0.009 Å (0.5%), and passes the marks that were set beforehand."], "members": [{"member": "ZnMeEt", "PBE0-D3(BJ)": 1.939}, {"member": "SeMeEt", "PBE0-D3(BJ)": 1.951}, {"member": "TeMeEt", "PBE0-D3(BJ)": 2.149}]}]}